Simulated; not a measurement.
{"material": "amorphous Ca₀.₇La₀.₃O₁.₁₅ on GaN", "family": "amorphous insulators on GaN and silicon carbide", "design": {"channel": "GaN", "host": "Ca", "guest": "La", "share": 0.3, "nitrogen": 0}, "what": "one periodic stack of amorphous Ca₀.₇La₀.₃O₁.₁₅ and GaN(0001), with two interfaces", "formula": "Ca37Ga120La16H18N120O70", "method": "Quenched from the melt with the learned potential PET-MAD, and partly relaxed in r²SCAN with the channel's inner planes held. The barriers use this stack's line-up, HSE06 edges for the channel, and dielectric-dependent PBE0 edges for the vibrating glass. The channel is two mirrored halves, whose backs are capped with hydrogen and face each other across a gap.", "check_against_measurements": {"summary": "Barriers for holes were compared with 18 photoemission values from three groups, mostly of simple oxides on GaN. A change of insulator within one group's values was 0.63 eV off, against 1.03 eV for predicting no change, but among the metal oxides alone it was hardly better than predicting no change. Barriers for electrons failed the same check (1.6 eV off, no better than no change), and oxynitrides, the interface's own dipole and the other properties are unchecked.", "properties": {"barrier for holes": {"bar": "missed, with an error in a change of 0.63 eV, where 0.5 was allowed and predicting no change gives 1.03", "least_change_taken_as_resolved": "0.65 eV"}}, "failed": {"barrier for electrons": "an error in a change of 1.63 eV, against a bar of 0.50 and 1.60 for predicting no change"}}, "known_limit": "Against 12 measured cases on GaN and SiC, ten of this method's conduction edges were within about 0.8 eV, as often high as low. MgO's was about 3 eV too low, and that of an oxide of Al and Ti 1.5 eV too high. So a change in the barrier for electrons between insulators was no better than predicting none.", "caveats": ["By our own rule, a cell is partly crystallised if its cations' strongest Bragg peak is over half a perfect crystal's. Glassy ones have 0.15 to 0.4 of it, and some lie between.", "The hybrid's gaps of these glasses can miss those of real films by about 2 eV either way. Silica's is 9.9 eV against a measured 8.9 (Afanas'ev and Stesmans, 2000), and MgO's barriers on GaN are 2.3 eV for holes and 0.1 for electrons, against a measured 1.2 and 2.8 (Supardan and colleagues, 2019)."], "quench_ps": 14.1, "partly_crystallised": false, "strongest_bragg_peak_of_the_cations": 0.34, "barriers_ev": {"electrons": 1.281, "holes": 0.309}, "r2scan_gap_at_one_k_point_ev": 1.569, "largest_force_left_ev_angstrom": 0.371, "structure_from_learned_potential": {"lattice_angstrom": [[9.567, 5.524, 0.0], [-9.567, 5.524, 0.0], [0.0, 0.0, 51.929]], "sites_fractional": [["Ga", 0.001, 0.4931, 0.5396], ["Ga", 0.1702, 0.8254, 0.5417], ["Ga", 0.9996, 0.9991, 0.5326], ["Ga", 0.1658, 0.3379, 0.5426], ["Ga", 0.34, 0.669, 0.5315], ["Ga", 0.3239, 0.1557, 0.5422], ["Ga", 0.4959, 0.4869, 0.5436], ["Ga", 0.6545, 0.8223, 0.5415], ["Ga", 0.501, 0.0082, 0.5432], ["Ga", 0.683, 0.3444, 0.541], ["Ga", 0.8321, 0.6767, 0.5392], ["Ga", 0.8307, 0.1535, 0.5432], ["N", 0.1673, 0.6603, 0.5267], ["N", 0.3305, 0.9949, 0.5286], ["N", 0.1662, 0.1708, 0.5284], ["N", 0.3362, 0.4976, 0.5283], ["N", 0.5012, 0.8426, 0.5271], ["N", 0.4993, 0.3234, 0.5297], ["N", 0.6572, 0.6575, 0.5282], ["N", 0.8256, 0.9871, 0.5278], ["N", 0.6727, 0.1691, 0.5295], ["N", 0.8433, 0.5124, 0.5275], ["N", 0.0077, 0.835, 0.5275], ["N", 0.9951, 0.3228, 0.5284], ["Ga", 0.1645, 0.666, 0.4892], ["Ga", 0.3336, 0.9995, 0.4911], ["Ga", 0.1694, 0.1696, 0.4899], ["Ga", 0.3341, 0.497, 0.4899], ["Ga", 0.5027, 0.8377, 0.4894], ["Ga", 0.5004, 0.3319, 0.4915], ["Ga", 0.6645, 0.6649, 0.4907], ["Ga", 0.8302, 0.9991, 0.4897], ["Ga", 0.6676, 0.1672, 0.4914], ["Ga", 0.8341, 0.501, 0.4901], ["Ga", 0.0012, 0.8314, 0.4894], ["Ga", 0.999, 0.3311, 0.4909], ["N", 0.0, 0.5, 0.478], ["N", 0.1667, 0.8333, 0.478], ["N", 0.0, 0.0, 0.478], ["N", 0.1667, 0.3333, 0.478], ["N", 0.3333, 0.6667, 0.478], ["N", 0.3333, 0.1667, 0.478], ["N", 0.5, 0.5, 0.478], ["N", 0.6667, 0.8333, 0.478], ["N", 0.5, 0.0, 0.478], ["N", 0.6667, 0.3333, 0.478], ["N", 0.8333, 0.6667, 0.478], ["N", 0.8333, 0.1667, 0.478], ["Ga", 0.0, 0.5, 0.4403], ["Ga", 0.1667, 0.8333, 0.4403], ["Ga", 0.0, 0.0, 0.4403], ["Ga", 0.1667, 0.3333, 0.4403], ["Ga", 0.3333, 0.6667, 0.4403], ["Ga", 0.3333, 0.1667, 0.4403], ["Ga", 0.5, 0.5, 0.4403], ["Ga", 0.6667, 0.8333, 0.4403], ["Ga", 0.5, 0.0, 0.4403], ["Ga", 0.6667, 0.3333, 0.4403], ["Ga", 0.8333, 0.6667, 0.4403], ["Ga", 0.8333, 0.1667, 0.4403], ["N", 0.1667, 0.6667, 0.428], ["N", 0.3333, 1.0, 0.428], ["N", 0.1667, 0.1667, 0.428], ["N", 0.3333, 0.5, 0.428], ["N", 0.5, 0.8333, 0.428], ["N", 0.5, 0.3333, 0.428], ["N", 0.6667, 0.6667, 0.428], ["N", 0.8333, 1.0, 0.428], ["N", 0.6667, 0.1667, 0.428], ["N", 0.8333, 0.5, 0.428], ["N", 0.0, 0.8333, 0.428], ["N", 1.0, 0.3333, 0.428], ["Ga", 0.1667, 0.6667, 0.3903], ["Ga", 0.3333, 1.0, 0.3903], ["Ga", 0.1667, 0.1667, 0.3903], ["Ga", 0.3333, 0.5, 0.3903], ["Ga", 0.5, 0.8333, 0.3903], ["Ga", 0.5, 0.3333, 0.3903], ["Ga", 0.6667, 0.6667, 0.3903], ["Ga", 0.8333, 1.0, 0.3903], ["Ga", 0.6667, 0.1667, 0.3903], ["Ga", 0.8333, 0.5, 0.3903], ["Ga", 0.0, 0.8333, 0.3903], ["Ga", 1.0, 0.3333, 0.3903], ["N", 0.0, 0.5, 0.3779], ["N", 0.1667, 0.8333, 0.3779], ["N", 0.0, 0.0, 0.3779], ["N", 0.1667, 0.3333, 0.3779], ["N", 0.3333, 0.6667, 0.3779], ["N", 0.3333, 0.1667, 0.3779], ["N", 0.5, 0.5, 0.3779], ["N", 0.6667, 0.8333, 0.3779], ["N", 0.5, 0.0, 0.3779], ["N", 0.6667, 0.3333, 0.3779], ["N", 0.8333, 0.6667, 0.3779], ["N", 0.8333, 0.1667, 0.3779], ["Ga", 0.0, 0.5, 0.3403], ["Ga", 0.1667, 0.8333, 0.3403], ["Ga", 0.0, 0.0, 0.3403], ["Ga", 0.1667, 0.3333, 0.3403], ["Ga", 0.3333, 0.6667, 0.3403], ["Ga", 0.3333, 0.1667, 0.3403], ["Ga", 0.5, 0.5, 0.3403], ["Ga", 0.6667, 0.8333, 0.3403], ["Ga", 0.5, 0.0, 0.3403], ["Ga", 0.6667, 0.3333, 0.3403], ["Ga", 0.8333, 0.6667, 0.3403], ["Ga", 0.8333, 0.1667, 0.3403], ["N", 0.1667, 0.6667, 0.3279], ["N", 0.3333, 1.0, 0.3279], ["N", 0.1667, 0.1667, 0.3279], ["N", 0.3333, 0.5, 0.3279], ["N", 0.5, 0.8333, 0.3279], ["N", 0.5, 0.3333, 0.3279], ["N", 0.6667, 0.6667, 0.3279], ["N", 0.8333, 1.0, 0.3279], ["N", 0.6667, 0.1667, 0.3279], ["N", 0.8333, 0.5, 0.3279], ["N", 0.0, 0.8333, 0.3279], ["N", 1.0, 0.3333, 0.3279], ["H", 0.3333, 1.0, 0.3083], ["H", 0.1667, 0.1667, 0.3083], ["H", 0.3333, 0.5, 0.3083], ["H", 0.5, 0.8333, 0.3083], ["H", 0.6667, 0.6667, 0.3083], ["H", 0.6667, 0.1667, 0.3083], ["H", 0.8333, 0.5, 0.3083], ["H", 0.0, 0.8333, 0.3083], ["H", 1.0, 0.3333, 0.3083], ["Ga", 0.9996, 0.4995, 0.9988], ["Ga", 0.1652, 0.8302, 0.0096], ["Ga", 0.0008, 0.997, 0.9977], ["Ga", 0.1674, 0.3401, 0.0001], ["Ga", 0.3387, 0.6793, 0.9969], ["Ga", 0.328, 0.1653, 0.9979], ["Ga", 0.4955, 0.4975, 0.0063], ["Ga", 0.6717, 0.8355, 0.9981], ["Ga", 0.4997, 0.0061, 0.9992], ["Ga", 0.6636, 0.3329, 0.9971], ["Ga", 0.8318, 0.6617, 0.0069], ["Ga", 0.8322, 0.1621, 0.9978], ["N", 0.1676, 0.6639, 0.0131], ["N", 0.3305, 0.0014, 0.013], ["N", 0.1641, 0.1675, 0.0115], ["N", 0.3363, 0.5114, 0.0125], ["N", 0.5061, 0.8399, 0.0113], ["N", 0.496, 0.3302, 0.0119], ["N", 0.6658, 0.6653, 0.0124], ["N", 0.837, 0.9982, 0.0118], ["N", 0.6673, 0.17, 0.0116], ["N", 0.8309, 0.4957, 0.0127], ["N", 0.9967, 0.8304, 0.0137], ["N", 0.9964, 0.3321, 0.012], ["Ga", 0.167, 0.6628, 0.0508], ["Ga", 0.3366, 0.0034, 0.0509], ["Ga", 0.1663, 0.1668, 0.0491], ["Ga", 0.3316, 0.5014, 0.0504], ["Ga", 0.5007, 0.8343, 0.049], ["Ga", 0.5, 0.3309, 0.0501], ["Ga", 0.666, 0.6684, 0.0513], ["Ga", 0.8341, 0.0008, 0.0492], ["Ga", 0.6679, 0.1672, 0.0491], ["Ga", 0.833, 0.4966, 0.0505], ["Ga", 0.999, 0.8352, 0.052], ["Ga", 0.9986, 0.3318, 0.0494], ["N", 0.0, 0.5, 0.0623], ["N", 0.1667, 0.8333, 0.0623], ["N", 0.0, 0.0, 0.0623], ["N", 0.1667, 0.3333, 0.0623], ["N", 0.3333, 0.6667, 0.0623], ["N", 0.3333, 0.1667, 0.0623], ["N", 0.5, 0.5, 0.0623], ["N", 0.6667, 0.8333, 0.0623], ["N", 0.5, 0.0, 0.0623], ["N", 0.6667, 0.3333, 0.0623], ["N", 0.8333, 0.6667, 0.0623], ["N", 0.8333, 0.1667, 0.0623], ["Ga", 0.0, 0.5, 0.1], ["Ga", 0.1667, 0.8333, 0.1], ["Ga", 0.0, 0.0, 0.1], ["Ga", 0.1667, 0.3333, 0.1], ["Ga", 0.3333, 0.6667, 0.1], ["Ga", 0.3333, 0.1667, 0.1], ["Ga", 0.5, 0.5, 0.1], ["Ga", 0.6667, 0.8333, 0.1], ["Ga", 0.5, 0.0, 0.1], ["Ga", 0.6667, 0.3333, 0.1], ["Ga", 0.8333, 0.6667, 0.1], ["Ga", 0.8333, 0.1667, 0.1], ["N", 0.1667, 0.6667, 0.1124], ["N", 0.3333, 1.0, 0.1124], ["N", 0.1667, 0.1667, 0.1124], ["N", 0.3333, 0.5, 0.1124], ["N", 0.5, 0.8333, 0.1124], ["N", 0.5, 0.3333, 0.1124], ["N", 0.6667, 0.6667, 0.1124], ["N", 0.8333, 1.0, 0.1124], ["N", 0.6667, 0.1667, 0.1124], ["N", 0.8333, 0.5, 0.1124], ["N", 0.0, 0.8333, 0.1124], ["N", 1.0, 0.3333, 0.1124], ["Ga", 0.1667, 0.6667, 0.15], ["Ga", 0.3333, 1.0, 0.15], ["Ga", 0.1667, 0.1667, 0.15], ["Ga", 0.3333, 0.5, 0.15], ["Ga", 0.5, 0.8333, 0.15], ["Ga", 0.5, 0.3333, 0.15], ["Ga", 0.6667, 0.6667, 0.15], ["Ga", 0.8333, 1.0, 0.15], ["Ga", 0.6667, 0.1667, 0.15], ["Ga", 0.8333, 0.5, 0.15], ["Ga", 0.0, 0.8333, 0.15], ["Ga", 1.0, 0.3333, 0.15], ["N", 0.0, 0.5, 0.1624], ["N", 0.1667, 0.8333, 0.1624], ["N", 0.0, 0.0, 0.1624], ["N", 0.1667, 0.3333, 0.1624], ["N", 0.3333, 0.6667, 0.1624], ["N", 0.3333, 0.1667, 0.1624], ["N", 0.5, 0.5, 0.1624], ["N", 0.6667, 0.8333, 0.1624], ["N", 0.5, 0.0, 0.1624], ["N", 0.6667, 0.3333, 0.1624], ["N", 0.8333, 0.6667, 0.1624], ["N", 0.8333, 0.1667, 0.1624], ["Ga", 0.0, 0.5, 0.2001], ["Ga", 0.1667, 0.8333, 0.2001], ["Ga", 0.0, 0.0, 0.2001], ["Ga", 0.1667, 0.3333, 0.2001], ["Ga", 0.3333, 0.6667, 0.2001], ["Ga", 0.3333, 0.1667, 0.2001], ["Ga", 0.5, 0.5, 0.2001], ["Ga", 0.6667, 0.8333, 0.2001], ["Ga", 0.5, 0.0, 0.2001], ["Ga", 0.6667, 0.3333, 0.2001], ["Ga", 0.8333, 0.6667, 0.2001], ["Ga", 0.8333, 0.1667, 0.2001], ["N", 0.1667, 0.6667, 0.2124], ["N", 0.3333, 1.0, 0.2124], ["N", 0.1667, 0.1667, 0.2124], ["N", 0.3333, 0.5, 0.2124], ["N", 0.5, 0.8333, 0.2124], ["N", 0.5, 0.3333, 0.2124], ["N", 0.6667, 0.6667, 0.2124], ["N", 0.8333, 1.0, 0.2124], ["N", 0.6667, 0.1667, 0.2124], ["N", 0.8333, 0.5, 0.2124], ["N", 0.0, 0.8333, 0.2124], ["N", 1.0, 0.3333, 0.2124], ["H", 0.3333, 1.0, 0.232], ["H", 0.1667, 0.1667, 0.232], ["H", 0.3333, 0.5, 0.232], ["H", 0.5, 0.8333, 0.232], ["H", 0.6667, 0.6667, 0.232], ["H", 0.6667, 0.1667, 0.232], ["H", 0.8333, 0.5, 0.232], ["H", 0.0, 0.8333, 0.232], ["H", 1.0, 0.3333, 0.232], ["O", 0.513, 0.805, 0.8123], ["O", 0.8424, 0.737, 0.5735], ["Ca", 0.0366, 0.8541, 0.8284], ["O", 0.6432, 0.5433, 0.7367], ["O", 0.9301, 0.7757, 0.678], ["Ca", 0.7274, 0.8414, 0.8007], ["Ca", 0.3741, 0.2138, 0.8239], ["La", 0.6042, 0.949, 0.9407], ["O", 0.2643, 0.0333, 0.792], ["O", 0.5762, 0.3749, 0.7996], ["Ca", 0.4897, 0.2157, 0.9344], ["O", 0.9778, 0.6566, 0.73], ["O", 0.5591, 0.8168, 0.6815], ["O", 0.95, 0.6327, 0.8387], ["Ca", 0.459, 0.8444, 0.7169], ["Ca", 0.7558, 0.5778, 0.8173], ["Ca", 0.0803, 0.5488, 0.8262], ["Ca", 0.7086, 0.0473, 0.6813], ["O", 0.6849, 0.8198, 0.9636], ["O", 0.18, 0.3695, 0.5773], ["O", 0.5862, 0.7835, 0.5742], ["O", 0.3179, 0.1504, 0.9633], ["O", 0.3509, 0.2851, 0.7372], ["O", 0.0007, 0.5194, 0.9647], ["O", 0.6716, 0.8492, 0.759], ["O", 0.6066, 0.0809, 0.7215], ["Ca", 0.4063, 0.5825, 0.8275], ["O", 0.9332, 0.4588, 0.6829], ["Ca", 0.2498, 0.3906, 0.883], ["O", 0.0687, 0.1743, 0.6266], ["La", 0.4021, 0.9287, 0.8188], ["O", 0.8364, 0.1043, 0.5772], ["Ca", 0.2906, 0.946, 0.6038], ["La", 0.2431, 0.764, 0.8785], ["Ca", 0.6378, 0.6505, 0.5968], ["O", 0.7956, 0.5523, 0.6334], ["La", 0.1245, 0.5414, 0.7166], ["O", 0.6874, 0.1672, 0.9154], ["O", 0.4552, 0.2304, 0.6297], ["La", 0.3744, 0.6795, 0.6557], ["O", 0.5769, 0.0853, 0.7811], ["Ca", 0.71, 0.6778, 0.6582], ["O", 0.5314, 0.1554, 0.8377], ["Ca", 0.4749, 0.4377, 0.7695], ["Ca", 0.5243, 0.2525, 0.5897], ["Ca", 0.5854, 0.1074, 0.8764], ["O", 0.0557, 0.9486, 0.7401], ["La", 0.4265, 0.1, 0.7533], ["O", 0.3233, 0.489, 0.789], ["O", 0.2267, 0.7299, 0.6843], ["Ca", 0.816, 0.7636, 0.7452], ["O", 0.9335, 0.9875, 0.8199], ["O", 0.1634, 0.7051, 0.9181], ["La", 0.1571, 0.1963, 0.9397], ["Ca", 0.9879, 0.187, 0.8368], ["O", 0.1969, 0.3794, 0.9665], ["O", 0.7799, 0.1967, 0.6464], ["O", 0.0165, 0.4859, 0.5746], ["O", 0.019, 0.9597, 0.9642], ["Ca", 0.1731, 0.5319, 0.941], ["O", 0.6411, 0.6708, 0.8353], ["O", 0.9941, 0.1601, 0.76], ["O", 0.2212, 0.2422, 0.851], ["La", 0.1042, 0.1716, 0.7196], ["Ca", 0.0127, 0.9908, 0.6573], ["La", 0.7778, 0.44, 0.7182], ["Ca", 0.9776, 0.2948, 0.5987], ["Ca", 0.404, 0.7107, 0.773], ["O", 0.476, 0.8812, 0.8658], ["O", 0.9438, 0.3311, 0.8109], ["O", 0.7533, 0.832, 0.6257], ["O", 0.08, 0.3388, 0.9125], ["O", 0.2433, 0.5647, 0.857], ["O", 0.3603, 0.6185, 0.7316], ["La", 0.4519, 0.493, 0.7093], ["Ca", 0.856, 0.8591, 0.9335], ["O", 0.3363, 0.275, 0.9094], ["O", 0.4805, 0.4492, 0.5786], ["O", 0.3497, 0.997, 0.9106], ["O", 0.1649, 0.7768, 0.5756], ["O", 0.1085, 0.5163, 0.6296], ["La", 0.6683, 0.8566, 0.8632], ["Ca", 0.701, 0.2588, 0.8086], ["O", 0.4751, 0.0206, 0.9647], ["O", 0.5038, 0.0369, 0.5782], ["O", 0.1968, 0.0834, 0.6855], ["O", 0.7915, 0.0963, 0.8621], ["Ca", 0.28, 0.2857, 0.6026], ["O", 0.9317, 0.1048, 0.6865], ["Ca", 0.8317, 0.3314, 0.944], ["O", 0.4609, 0.5223, 0.6616], ["Ca", 0.221, 0.0828, 0.8834], ["O", 0.2163, 0.7115, 0.7958], ["O", 0.0214, 0.0253, 0.9073], ["O", 0.6624, 0.3515, 0.9629], ["Ca", 0.2372, 0.6164, 0.5918], ["O", 0.5967, 0.3798, 0.6871], ["O", 0.7297, 0.3976, 0.5751], ["Ca", 0.3838, 0.2729, 0.6654], ["Ca", 0.9403, 0.9461, 0.6007], ["La", 0.0129, 0.3082, 0.6599], ["O", 0.2974, 0.8748, 0.7405], ["La", 0.9214, 0.6044, 0.5936], ["Ca", 0.6829, 0.3345, 0.6503], ["La", 0.0232, 0.6617, 0.6537], ["O", 0.1916, 0.3909, 0.6952], ["O", 0.0666, 0.8528, 0.6242], ["O", 0.3358, 0.7261, 0.9632], ["Ca", 0.0533, 0.0252, 0.7809], ["Ca", 0.7513, 0.0852, 0.7535], ["Ca", 0.8845, 0.1368, 0.9012], ["La", 0.132, 0.8695, 0.7066], ["Ca", 0.0986, 0.7706, 0.768], ["O", 0.3909, 0.7987, 0.6191], ["Ca", 0.0751, 0.3709, 0.7758], ["Ca", 0.622, 0.9515, 0.602], ["O", 0.2294, 0.9313, 0.8518], ["La", 0.2419, 0.8806, 0.9466], ["O", 0.8155, 0.1394, 0.9629], ["O", 0.7116, 0.8924, 0.9071], ["O", 0.8969, 0.7643, 0.7871], ["O", 0.2872, 0.1256, 0.5771], ["O", 0.9435, 0.3845, 0.7421]]}, "structure_after_r2scan": {"lattice_angstrom": [[9.567, 5.524, 0.0], [-9.567, 5.524, 0.0], [0.0, 0.0, 51.929]], "sites_fractional": [["Ga", 0.0008, 0.4944, 0.5399], ["Ga", 0.1698, 0.8269, 0.5421], ["Ga", 0.9993, 0.9999, 0.5335], ["Ga", 0.1661, 0.3391, 0.5426], ["Ga", 0.3405, 0.6697, 0.5323], ["Ga", 0.325, 0.1581, 0.5428], ["Ga", 0.4976, 0.489, 0.5438], ["Ga", 0.6541, 0.8225, 0.5425], ["Ga", 0.5004, 0.0092, 0.5433], ["Ga", 0.6822, 0.3437, 0.541], ["Ga", 0.83, 0.6776, 0.54], ["Ga", 0.8303, 0.1538, 0.5429], ["N", 0.168, 0.6619, 0.527], ["N", 0.3298, 0.9964, 0.5287], ["N", 0.1661, 0.1712, 0.5286], ["N", 0.3369, 0.4987, 0.5282], ["N", 0.5015, 0.8432, 0.5274], ["N", 0.4999, 0.3248, 0.5296], ["N", 0.6569, 0.6594, 0.5282], ["N", 0.8253, 0.9871, 0.5278], ["N", 0.6724, 0.1693, 0.5292], ["N", 0.8427, 0.5136, 0.5277], ["N", 0.0062, 0.8351, 0.5278], ["N", 0.9952, 0.3242, 0.5284], ["Ga", 0.1649, 0.6662, 0.4896], ["Ga", 0.3335, 0.9998, 0.4914], ["Ga", 0.1692, 0.1695, 0.4903], ["Ga", 0.3343, 0.4974, 0.4902], ["Ga", 0.5028, 0.8379, 0.4899], ["Ga", 0.5003, 0.332, 0.4918], ["Ga", 0.6644, 0.6651, 0.491], ["Ga", 0.8302, 0.9987, 0.4901], ["Ga", 0.6675, 0.1672, 0.4915], ["Ga", 0.8342, 0.5016, 0.4905], ["Ga", 0.001, 0.8316, 0.4899], ["Ga", 0.9989, 0.3312, 0.4911], ["N", 0.0, 0.5, 0.478], ["N", 0.1667, 0.8333, 0.478], ["N", 0.0, 0.0, 0.478], ["N", 0.1667, 0.3333, 0.478], ["N", 0.3333, 0.6667, 0.478], ["N", 0.3333, 0.1667, 0.478], ["N", 0.5, 0.5, 0.478], ["N", 0.6667, 0.8333, 0.478], ["N", 0.5, 0.0, 0.478], ["N", 0.6667, 0.3333, 0.478], ["N", 0.8333, 0.6667, 0.478], ["N", 0.8333, 0.1667, 0.478], ["Ga", 0.0, 0.5, 0.4403], ["Ga", 0.1667, 0.8333, 0.4403], ["Ga", 0.0, 0.0, 0.4403], ["Ga", 0.1667, 0.3333, 0.4403], ["Ga", 0.3333, 0.6667, 0.4403], ["Ga", 0.3333, 0.1667, 0.4403], ["Ga", 0.5, 0.5, 0.4403], ["Ga", 0.6667, 0.8333, 0.4403], ["Ga", 0.5, 0.0, 0.4403], ["Ga", 0.6667, 0.3333, 0.4403], ["Ga", 0.8333, 0.6667, 0.4403], ["Ga", 0.8333, 0.1667, 0.4403], ["N", 0.1667, 0.6667, 0.428], ["N", 0.3333, 1.0, 0.428], ["N", 0.1667, 0.1667, 0.428], ["N", 0.3333, 0.5, 0.428], ["N", 0.5, 0.8333, 0.428], ["N", 0.5, 0.3333, 0.428], ["N", 0.6667, 0.6667, 0.428], ["N", 0.8333, 1.0, 0.428], ["N", 0.6667, 0.1667, 0.428], ["N", 0.8333, 0.5, 0.428], ["N", 0.0, 0.8333, 0.428], ["N", 1.0, 0.3333, 0.428], ["Ga", 0.1667, 0.6667, 0.3903], ["Ga", 0.3333, 1.0, 0.3903], ["Ga", 0.1667, 0.1667, 0.3903], ["Ga", 0.3333, 0.5, 0.3903], ["Ga", 0.5, 0.8333, 0.3903], ["Ga", 0.5, 0.3333, 0.3903], ["Ga", 0.6667, 0.6667, 0.3903], ["Ga", 0.8333, 1.0, 0.3903], ["Ga", 0.6667, 0.1667, 0.3903], ["Ga", 0.8333, 0.5, 0.3903], ["Ga", 0.0, 0.8333, 0.3903], ["Ga", 1.0, 0.3333, 0.3903], ["N", 0.0, 0.5, 0.3779], ["N", 0.1667, 0.8333, 0.3779], ["N", 0.0, 0.0, 0.3779], ["N", 0.1667, 0.3333, 0.3779], ["N", 0.3333, 0.6667, 0.3779], ["N", 0.3333, 0.1667, 0.3779], ["N", 0.5, 0.5, 0.3779], ["N", 0.6667, 0.8333, 0.3779], ["N", 0.5, 0.0, 0.3779], ["N", 0.6667, 0.3333, 0.3779], ["N", 0.8333, 0.6667, 0.3779], ["N", 0.8333, 0.1667, 0.3779], ["Ga", 0.0, 0.5, 0.3403], ["Ga", 0.1667, 0.8333, 0.3403], ["Ga", 0.0, 0.0, 0.3403], ["Ga", 0.1667, 0.3333, 0.3403], ["Ga", 0.3333, 0.6667, 0.3403], ["Ga", 0.3333, 0.1667, 0.3403], ["Ga", 0.5, 0.5, 0.3403], ["Ga", 0.6667, 0.8333, 0.3403], ["Ga", 0.5, 0.0, 0.3403], ["Ga", 0.6667, 0.3333, 0.3403], ["Ga", 0.8333, 0.6667, 0.3403], ["Ga", 0.8333, 0.1667, 0.3403], ["N", 0.1667, 0.6667, 0.3279], ["N", 0.3333, 1.0, 0.3279], ["N", 0.1667, 0.1667, 0.3279], ["N", 0.3333, 0.5, 0.3279], ["N", 0.5, 0.8333, 0.3279], ["N", 0.5, 0.3333, 0.3279], ["N", 0.6667, 0.6667, 0.3279], ["N", 0.8333, 1.0, 0.3279], ["N", 0.6667, 0.1667, 0.3279], ["N", 0.8333, 0.5, 0.3279], ["N", 0.0, 0.8333, 0.3279], ["N", 1.0, 0.3333, 0.3279], ["H", 0.3333, 1.0, 0.3083], ["H", 0.1667, 0.1667, 0.3083], ["H", 0.3333, 0.5, 0.3083], ["H", 0.5, 0.8333, 0.3083], ["H", 0.6667, 0.6667, 0.3083], ["H", 0.6667, 0.1667, 0.3083], ["H", 0.8333, 0.5, 0.3083], ["H", 0.0, 0.8333, 0.3083], ["H", 1.0, 0.3333, 0.3083], ["Ga", 0.9999, 0.5001, 0.9988], ["Ga", 0.1658, 0.8307, 0.0089], ["Ga", 0.0014, 0.9979, 0.9972], ["Ga", 0.168, 0.3406, 0.9998], ["Ga", 0.3392, 0.6797, 0.9971], ["Ga", 0.3288, 0.1658, 0.9976], ["Ga", 0.4961, 0.4984, 0.0055], ["Ga", 0.6717, 0.8374, 0.9972], ["Ga", 0.5006, 0.0058, 0.9988], ["Ga", 0.6636, 0.3335, 0.9969], ["Ga", 0.8325, 0.6625, 0.006], ["Ga", 0.8327, 0.1638, 0.9973], ["N", 0.1677, 0.6645, 0.0132], ["N", 0.3314, 0.0018, 0.0128], ["N", 0.1649, 0.168, 0.0114], ["N", 0.3369, 0.5114, 0.0126], ["N", 0.5069, 0.8405, 0.0114], ["N", 0.4965, 0.3313, 0.0119], ["N", 0.6665, 0.6669, 0.012], ["N", 0.8375, 0.9995, 0.0114], ["N", 0.6679, 0.1706, 0.0115], ["N", 0.8309, 0.4966, 0.0126], ["N", 0.9975, 0.8314, 0.0135], ["N", 0.9972, 0.3327, 0.0119], ["Ga", 0.167, 0.6631, 0.0506], ["Ga", 0.3366, 0.0033, 0.0506], ["Ga", 0.1662, 0.1668, 0.0488], ["Ga", 0.3318, 0.5015, 0.0502], ["Ga", 0.5011, 0.8346, 0.0488], ["Ga", 0.4999, 0.3311, 0.0498], ["Ga", 0.666, 0.6686, 0.0508], ["Ga", 0.8341, 0.001, 0.0487], ["Ga", 0.6679, 0.1673, 0.0488], ["Ga", 0.8329, 0.4969, 0.0502], ["Ga", 0.999, 0.8352, 0.0515], ["Ga", 0.9985, 0.3317, 0.0491], ["N", 0.0, 0.5, 0.0623], ["N", 0.1667, 0.8333, 0.0623], ["N", 0.0, 0.0, 0.0623], ["N", 0.1667, 0.3333, 0.0623], ["N", 0.3333, 0.6667, 0.0623], ["N", 0.3333, 0.1667, 0.0623], ["N", 0.5, 0.5, 0.0623], ["N", 0.6667, 0.8333, 0.0623], ["N", 0.5, 0.0, 0.0623], ["N", 0.6667, 0.3333, 0.0623], ["N", 0.8333, 0.6667, 0.0623], ["N", 0.8333, 0.1667, 0.0623], ["Ga", 0.0, 0.5, 0.1], ["Ga", 0.1667, 0.8333, 0.1], ["Ga", 0.0, 0.0, 0.1], ["Ga", 0.1667, 0.3333, 0.1], ["Ga", 0.3333, 0.6667, 0.1], ["Ga", 0.3333, 0.1667, 0.1], ["Ga", 0.5, 0.5, 0.1], ["Ga", 0.6667, 0.8333, 0.1], ["Ga", 0.5, 0.0, 0.1], ["Ga", 0.6667, 0.3333, 0.1], ["Ga", 0.8333, 0.6667, 0.1], ["Ga", 0.8333, 0.1667, 0.1], ["N", 0.1667, 0.6667, 0.1124], ["N", 0.3333, 1.0, 0.1124], ["N", 0.1667, 0.1667, 0.1124], ["N", 0.3333, 0.5, 0.1124], ["N", 0.5, 0.8333, 0.1124], ["N", 0.5, 0.3333, 0.1124], ["N", 0.6667, 0.6667, 0.1124], ["N", 0.8333, 1.0, 0.1124], ["N", 0.6667, 0.1667, 0.1124], ["N", 0.8333, 0.5, 0.1124], ["N", 0.0, 0.8333, 0.1124], ["N", 1.0, 0.3333, 0.1124], ["Ga", 0.1667, 0.6667, 0.15], ["Ga", 0.3333, 1.0, 0.15], ["Ga", 0.1667, 0.1667, 0.15], ["Ga", 0.3333, 0.5, 0.15], ["Ga", 0.5, 0.8333, 0.15], ["Ga", 0.5, 0.3333, 0.15], ["Ga", 0.6667, 0.6667, 0.15], ["Ga", 0.8333, 1.0, 0.15], ["Ga", 0.6667, 0.1667, 0.15], ["Ga", 0.8333, 0.5, 0.15], ["Ga", 0.0, 0.8333, 0.15], ["Ga", 1.0, 0.3333, 0.15], ["N", 0.0, 0.5, 0.1624], ["N", 0.1667, 0.8333, 0.1624], ["N", 0.0, 0.0, 0.1624], ["N", 0.1667, 0.3333, 0.1624], ["N", 0.3333, 0.6667, 0.1624], ["N", 0.3333, 0.1667, 0.1624], ["N", 0.5, 0.5, 0.1624], ["N", 0.6667, 0.8333, 0.1624], ["N", 0.5, 0.0, 0.1624], ["N", 0.6667, 0.3333, 0.1624], ["N", 0.8333, 0.6667, 0.1624], ["N", 0.8333, 0.1667, 0.1624], ["Ga", 0.0, 0.5, 0.2001], ["Ga", 0.1667, 0.8333, 0.2001], ["Ga", 0.0, 0.0, 0.2001], ["Ga", 0.1667, 0.3333, 0.2001], ["Ga", 0.3333, 0.6667, 0.2001], ["Ga", 0.3333, 0.1667, 0.2001], ["Ga", 0.5, 0.5, 0.2001], ["Ga", 0.6667, 0.8333, 0.2001], ["Ga", 0.5, 0.0, 0.2001], ["Ga", 0.6667, 0.3333, 0.2001], ["Ga", 0.8333, 0.6667, 0.2001], ["Ga", 0.8333, 0.1667, 0.2001], ["N", 0.1667, 0.6667, 0.2124], ["N", 0.3333, 1.0, 0.2124], ["N", 0.1667, 0.1667, 0.2124], ["N", 0.3333, 0.5, 0.2124], ["N", 0.5, 0.8333, 0.2124], ["N", 0.5, 0.3333, 0.2124], ["N", 0.6667, 0.6667, 0.2124], ["N", 0.8333, 1.0, 0.2124], ["N", 0.6667, 0.1667, 0.2124], ["N", 0.8333, 0.5, 0.2124], ["N", 0.0, 0.8333, 0.2124], ["N", 1.0, 0.3333, 0.2124], ["H", 0.3333, 1.0, 0.232], ["H", 0.1667, 0.1667, 0.232], ["H", 0.3333, 0.5, 0.232], ["H", 0.5, 0.8333, 0.232], ["H", 0.6667, 0.6667, 0.232], ["H", 0.6667, 0.1667, 0.232], ["H", 0.8333, 0.5, 0.232], ["H", 0.0, 0.8333, 0.232], ["H", 1.0, 0.3333, 0.232], ["O", 0.4857, 0.8351, 0.8025], ["O", 0.8341, 0.7342, 0.5743], ["Ca", 0.0148, 0.8494, 0.8268], ["O", 0.6479, 0.5812, 0.7358], ["O", 0.937, 0.7884, 0.6797], ["Ca", 0.7059, 0.8863, 0.7939], ["Ca", 0.3738, 0.2538, 0.8226], ["La", 0.6077, 0.9583, 0.9387], ["O", 0.2603, 0.0624, 0.7935], ["O", 0.5475, 0.397, 0.7954], ["Ca", 0.4912, 0.2153, 0.9333], ["O", 0.992, 0.6779, 0.7286], ["O", 0.5603, 0.7672, 0.6856], ["O", 0.8909, 0.6231, 0.8317], ["Ca", 0.5106, 0.8614, 0.7236], ["Ca", 0.7268, 0.6103, 0.8076], ["Ca", 0.048, 0.5602, 0.8286], ["Ca", 0.7098, 0.0218, 0.6756], ["O", 0.6849, 0.8252, 0.9628], ["O", 0.1805, 0.3734, 0.577], ["O", 0.5841, 0.7842, 0.575], ["O", 0.3213, 0.1532, 0.9631], ["O", 0.3546, 0.3073, 0.7365], ["O", 0.9987, 0.5211, 0.9649], ["O", 0.6926, 0.9028, 0.7508], ["O", 0.6307, 0.0824, 0.7103], ["Ca", 0.3936, 0.6314, 0.8259], ["O", 0.9181, 0.4622, 0.6814], ["Ca", 0.2487, 0.4008, 0.882], ["O", 0.0702, 0.1831, 0.6263], ["La", 0.3814, 0.9512, 0.8191], ["O", 0.8372, 0.1044, 0.5767], ["Ca", 0.287, 0.9527, 0.6048], ["La", 0.2697, 0.7855, 0.8803], ["Ca", 0.6217, 0.6474, 0.601], ["O", 0.7892, 0.5544, 0.6327], ["La", 0.1278, 0.5514, 0.715], ["O", 0.6879, 0.1763, 0.9145], ["O", 0.4599, 0.2276, 0.6311], ["La", 0.367, 0.6739, 0.6548], ["O", 0.5991, 0.15, 0.7735], ["Ca", 0.7025, 0.6752, 0.6595], ["O", 0.5227, 0.1791, 0.8363], ["Ca", 0.4436, 0.4732, 0.7673], ["Ca", 0.5264, 0.2552, 0.591], ["Ca", 0.6089, 0.1312, 0.8726], ["O", 0.0865, 0.9797, 0.7403], ["La", 0.4067, 0.1267, 0.7556], ["O", 0.2858, 0.5047, 0.7905], ["O", 0.2148, 0.7288, 0.6829], ["Ca", 0.8224, 0.8061, 0.7397], ["O", 0.9026, 0.9905, 0.8222], ["O", 0.1648, 0.7071, 0.9188], ["La", 0.1643, 0.2009, 0.9388], ["Ca", 0.9876, 0.2085, 0.8354], ["O", 0.1997, 0.3809, 0.9664], ["O", 0.7814, 0.1961, 0.6428], ["O", 0.0175, 0.4897, 0.5746], ["O", 0.0199, 0.9589, 0.9639], ["Ca", 0.173, 0.5338, 0.9412], ["O", 0.6228, 0.7079, 0.8285], ["O", 0.0006, 0.1832, 0.7583], ["O", 0.2075, 0.2449, 0.8512], ["La", 0.1174, 0.1907, 0.7186], ["Ca", 0.0214, 0.0002, 0.6576], ["La", 0.7841, 0.4775, 0.7174], ["Ca", 0.9742, 0.2958, 0.5985], ["Ca", 0.3333, 0.7169, 0.7725], ["O", 0.496, 0.9003, 0.8605], ["O", 0.928, 0.346, 0.811], ["O", 0.7472, 0.8447, 0.6281], ["O", 0.0874, 0.3449, 0.913], ["O", 0.2316, 0.579, 0.8581], ["O", 0.3548, 0.6171, 0.7348], ["La", 0.4664, 0.5269, 0.7076], ["Ca", 0.857, 0.8625, 0.9325], ["O", 0.3372, 0.2761, 0.9081], ["O", 0.4854, 0.4532, 0.5785], ["O", 0.3559, 0.9951, 0.9113], ["O", 0.1638, 0.7819, 0.5761], ["O", 0.1059, 0.5252, 0.6291], ["La", 0.7031, 0.8861, 0.8593], ["Ca", 0.6947, 0.2972, 0.8063], ["O", 0.4785, 0.0222, 0.9645], ["O", 0.5023, 0.0392, 0.5779], ["O", 0.2083, 0.1, 0.6853], ["O", 0.8078, 0.1269, 0.8625], ["Ca", 0.2843, 0.2998, 0.6033], ["O", 0.9384, 0.1136, 0.685], ["Ca", 0.8308, 0.3378, 0.9433], ["O", 0.4476, 0.5223, 0.6463], ["Ca", 0.2144, 0.0865, 0.8813], ["O", 0.1773, 0.7347, 0.7996], ["O", 0.0246, 0.0311, 0.9072], ["O", 0.6621, 0.3561, 0.9627], ["Ca", 0.2356, 0.6229, 0.5925], ["O", 0.6044, 0.4359, 0.6845], ["O", 0.7301, 0.3919, 0.5748], ["Ca", 0.3859, 0.2965, 0.663], ["Ca", 0.9326, 0.9486, 0.602], ["La", 0.0082, 0.3133, 0.659], ["O", 0.3078, 0.8833, 0.7438], ["La", 0.9131, 0.6002, 0.5939], ["Ca", 0.6884, 0.3382, 0.6523], ["La", 0.0181, 0.67, 0.6538], ["O", 0.2063, 0.415, 0.6914], ["O", 0.0642, 0.8648, 0.6246], ["O", 0.3331, 0.7256, 0.9638], ["Ca", 0.0436, 0.0436, 0.7809], ["Ca", 0.7698, 0.1447, 0.7451], ["Ca", 0.8915, 0.1481, 0.9016], ["La", 0.1596, 0.8906, 0.7062], ["Ca", 0.0841, 0.7937, 0.7664], ["O", 0.3905, 0.8051, 0.6199], ["Ca", 0.0547, 0.3838, 0.7759], ["Ca", 0.621, 0.9577, 0.6025], ["O", 0.2028, 0.9096, 0.8532], ["La", 0.2398, 0.881, 0.9467], ["O", 0.8167, 0.1467, 0.9623], ["O", 0.7187, 0.9033, 0.9058], ["O", 0.8895, 0.802, 0.7823], ["O", 0.2913, 0.1347, 0.5776], ["O", 0.9321, 0.3973, 0.74]]}, "definitions": "The barrier for holes is the channel's valence edge less the insulator's, and that for electrons is the insulator's conduction edge less the channel's. By our own rule, the glass's valence edge passes over one filled level for every 20 anions, which in oxides usually puts it 0.2 to 0.7 eV under the highest, and with nitrogen can put it further. Its conduction edge passes over up to as many empty levels that are spread over fewer than ten atoms.", "run_times": ["r²SCAN and HSE06 on the channel's crystal (4 atoms): 11 s on 16 vCPUs (Intel Xeon).", "melt, quench and vibrations of the glass with PET-MAD, 6 runs (101 atoms): 1,682 to 1,901 s each on 4 vCPUs (AMD EPYC).", "r²SCAN relaxation of the glass in the DFT code, 6 runs (101 atoms): 127 to 411 s each on 16 vCPUs (AMD EPYC, Intel Xeon).", "levels of the glass in the DFT code, once with HSE06 and twice with dielectric-dependent PBE0, 6 runs (101 atoms): 355 to 409 s each on 16 vCPUs (AMD EPYC).", "melt and quench of the insulator on the channel with PET-MAD, 10 runs (291 atoms): 1,106 to 3,880 s each on 16 vCPUs (AMD EPYC).", "r²SCAN relaxation of the stack in the DFT code, 10 runs (381 atoms): 609 to 1,574 s each on 16 vCPUs (AMD EPYC, Intel Xeon)."]}